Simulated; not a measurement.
{"formula": "WMo", "space_group": "Pm-3m", "property": "phonon-limited electrical resistivity", "method": {"name": "Harmonic phonons and their coupling to the electrons by linear response in PBEsol, with spin–orbit coupling, and then the Boltzmann equation, whose result our own script scales to the converged plasma energy", "program": "dft", "known_error": "In our tests on 16 heavy metals it gave 0.6 to 1.3 times the measured resistivities, and typically 0.85 times."}, "notes": ["W and Mo are ordered here on sites with like surroundings, over which a real sample may mix them at random. The resistivity is the ordered model's. Scattering by disorder is left out, and can far outweigh the phonons', so the disordered alloy's may be many times higher.", "The mesh of phonons stands for a supercell 13 Å wide. The electrons' smearing of 0.4 eV, with which the phonons were calculated, can hide a weak charge-density wave. For the sums over the Fermi surface, the phonons and their coupling were interpolated onto a much denser mesh.", "The wire is a square one along an edge of the cubic cell, whose walls scatter every electron diffusely. Wires in other directions may differ: in our two tests on cubic metals, they gave up to 7% more in NiAl, and about twice as much in ReO₃.", "In our tests on 19 superconductors, which were without spin–orbit coupling, λ in PBEsol missed the value inferred from experiment by a factor of 1.4 on average.", "It's in PBEsol since we don't run r²SCAN's linear response with spin–orbit coupling."], "caution": "Some of these results are doubtful; see the notes after them.", "structure": {"cell": {"a": 3.159}, "sites": [["W", "1a", 0, 0, 0], ["Mo", "1b", 0.5, 0.5, 0.5]], "relaxed_in": "r²SCAN", "starting_structure": "a calculated one from the Open Quantum Materials Database"}, "values": {"resistivity_300K_microohm_cm": 6.5, "resistivity_rise_300K_percent_per_K": 0.38, "resistivity_77K_microohm_cm": 0.77, "resistivity_of_8nm_wire_along_best_of_three_axes_300K_microohm_cm": 16, "current_weighted_mean_free_path_300K_nm": 14, "drude_lifetime_300K_fs": 14, "electronic_thermal_conductivity_by_wiedemann_franz_300K_W_per_m_K": 110, "plasma_energy_eV": 7.2, "root_mean_square_fermi_speed_1e6_m_per_s": 0.77, "states_of_both_spins_at_fermi_level_per_eV_per_atom": 0.53, "electron_phonon_coupling_lambda": 0.34, "transport_electron_phonon_coupling": 0.31, "phonon_energy_below_which_half_of_the_transport_coupling_lies_meV": 23, "phonon_energy_below_which_half_of_the_resistivity_at_77K_lies_meV": 20}, "ground_state": {"method": "r²SCAN", "program": "dft", "energy_above_hull_meV_per_atom": 0, "magnetic_order": "none"}, "notes_on_the_results": {"notes": ["The values aren't for the structure given, but for the one to which it relaxes again in PBEsol without spin–orbit coupling, where its volume is 1.6% smaller.", "In μΩ cm, the resistivity is 1207 times the transport coupling, λ_tr, over the square of the plasma energy in eV, times 0.94 for how fully 300 K excites the phonons, and times 0.99 for the rest: the current favours the states that scatter least, and the bands change within kT of the Fermi level. The rise with temperature and the value at 77 K are by Ziman's formula, which at 77 K lay 10 to 80% above the full Boltzmann equation in our tests.", "The mean free path isn't scaled to the converged plasma energy, and its convergence with the mesh for the Fermi surface wasn't checked. With an eighth of the points on the mesh for the Fermi surface, the resistivity comes out 1% higher, and the wire's differs by under 1%. The full mesh's density of states is within 3% of the converged one. The phonons' own mesh wasn't refined. At q = (0.5, 0, 0) and q = (0.5, 0.5, 0) in the reciprocal axes of the cell that is given, where a distortion would double the primitive cell, the phonons are merely interpolated, so an instability there could be missed."]}, "run_times": {"this_property": ["PBEsol single point (2 atoms, 7×7×7 k-mesh): 4 s on 4 vCPUs (AMD EPYC).", "PBEsol relaxation, 2 runs (2 atoms): 10 s (2,916 k-points, 5 steps) and 10 s (6,912 k-points, 4 steps) on 4 vCPUs (AMD EPYC).", "PBEsol+SOC DFPT electron–phonon coupling with its ground state, Boltzmann resistivity and Eliashberg equations (2 atoms, 1,458 k-points, 54-point q-mesh, 21,296-point fine k- and q-mesh): 4.3 min on 60 vCPUs (AMD EPYC).", "Together these used 4.3 vCPU-hours."]}}